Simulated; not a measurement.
{"formula": "Rb2AgAlAs2", "space_group": "Ibam", "property": "spin–orbit splittings at the band edges", "method": {"name": "r²SCAN with spin–orbit coupling", "program": "dft", "known_error": "In our tests on 11 semiconductors with no atom heavier than tellurium, r²SCAN's split-off energies were typically 5% under the measured ones (in Carrier and Wei, arXiv:cond-mat/0403409), while its gaps are usually too narrow, and its spin splittings have had only one test against measurement (Sakano et al., arXiv:1205.3005)."}, "notes": ["The bands, and so the gap, were made self-consistent with spin–orbit coupling, with no atom moved.", "The crystal has an inversion, which with time reversal keeps every level twofold, so no band's spins are split.", "Coordinates of k are in the reciprocal axes of the conventional cell."], "caution": "The crystal's structure or ground state is in some doubt; see the notes after the results.", "values": {"r²SCAN_gap_without_the_coupling_eV": 1.14, "r²SCAN_gap_with_the_coupling_eV": 1.13, "valence_top_at": "zone-boundary point k = (0, 1, 0)", "conduction_bottom_at": "Γ", "valence_spin_splitting_meV": 0, "valence_spin_splitting_coefficient_α_eV_Å": 0, "conduction_spin_splitting_meV": 0, "conduction_spin_splitting_coefficient_α_eV_Å": 0}, "structure": {"cell": {"a": 6.352, "b": 16.022, "c": 6.258}, "sites": [["Rb", "8j", 0.2173, 0.1749, 0], ["Ag", "4a", 0, 0, 0.25], ["Al", "4b", 0.5, 0, 0.25], ["As", "8j", 0.2111, 0.409, 0]], "relaxed_in": "r²SCAN+rVV10", "starting_structure": "a calculated one from the Alexandria database"}, "ground_state": {"method": "r²SCAN+rVV10", "program": "dft", "energy_above_hull_meV_per_atom": 27, "magnetic_order": "none"}, "notes_on_the_results": {"notes": ["Without the coupling, neither edge is a threefold level that lies clear of the other bands, so no split-off energy is given.", "The remaining notes are on the crystal's structure and ground state.", "At its size, the gap in r²SCAN+rVV10 is typically 20 to 40% too narrow, by our tests, and can be under half the real one."]}, "run_times": {"this_property": ["r²SCAN single point, 2 runs (12 atoms): 14 s (32 k-points) and 20 s (120 k-points) on 4 vCPUs (Intel Xeon).", "r²SCAN single point with band energies, 2 runs (12 atoms, 32 k-points): 14 s (bands at 8 k-points) and 27 s (bands at 47 k-points) on 4 vCPUs (Intel Xeon).", "r²SCAN+SOC single point with band energies (12 atoms, 32 k-points, with a search for the band edges over many further k-points): 24 s on 16 vCPUs (Intel Xeon).", "Together these used 11 vCPU-minutes."]}}